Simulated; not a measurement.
{"formula": "Co5PdTe12", "space_group": "C2/m", "property": "Bader charges", "method": {"name": "r²SCAN+rVV10, with Bader's analysis of the density", "program": "our DFT code", "known_error": "In our tests on over 100 crystals, our DFT code's and VASP's mean charges of an element differed by 0.01 e in the median, and by about 0.3 e at most, in perchlorates, where our DFT code's match a calculation with all the electrons."}, "notes": ["Sites are numbered by element in the order of the structure's list, and are given only where an element's atoms differ by 0.05 e or more.", "A Bader charge is not an oxidation state: in a salt it's usually smaller, and in an alloy it also counts how the atoms share the space.", "Our own script averages the atoms' charges, and gives any maximum of the density on a bond between two like atoms of a non-metal or metalloid to those atoms.", "Electrons between the atoms, as in an electride, count as an atom's unless the density has a maximum there.", "The values leave out spin–orbit coupling."], "values": {"mean_charges_e": {"Co": 0.1, "Pd": -0.22, "Te": -0.02}, "charges_of_unlike_sites_e": {"Te1": 0.02, "Te2": -0.07, "Te3": 0.02, "Te4": -0.06}, "mean_basin_volumes_Å3": {"Co": 12.0, "Pd": 17.7, "Te": 28.7}}, "structure": {"cell": {"a": 6.515, "b": 11.288, "c": 11.682, "beta": 100.83}, "sites": [["Co", "2a", 0, 0, 0], ["Co", "4g", 0, 0.3321, 0], ["Co", "4h", 0, 0.1667, 0.5], ["Pd", "2d", 0, 0.5, 0.5], ["Te", "4i", 0.1089, 0, 0.3796], ["Te", "4i", 0.2945, 0, 0.8854], ["Te", "8j", 0.1346, 0.3248, 0.3796], ["Te", "8j", 0.2055, 0.1667, 0.1155]], "relaxed_in": "r²SCAN+rVV10", "starting_structure": "a calculated one from the Alexandria database"}, "ground_state": {"method": "r²SCAN+rVV10", "program": "our DFT code", "energy_above_hull_meV_per_atom": 32, "magnetic_order": "none"}, "run_times": {"this_property": ["Our DFT code, r²SCAN+rVV10 single point with Bader charges (18 atoms, 252 k-points): 1.7 min on 16 vCPUs (AMD EPYC)."]}}